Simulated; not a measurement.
{"formula": "MgHfPt2", "space_group": "P4/mmm", "property": "relaxed structure and formation energy", "method": {"name": "r²SCAN", "program": "our DFT code", "known_error": "On alloys and other crystals with few anions or none in our tests, it missed measured formation enthalpies by 0.05 eV per atom and volumes by 1.5% on average. Its competing phases and elements may have used any of our builds. Put on one zero, their energies agreed within 0.13 meV per atom in nine of ten, but about one magnetic run in fifty ended in another state."}, "notes": ["The values with spin–orbit coupling rest on a further run, with no atom moved. All the others leave it out. In our tests on six compounds, our DFT code and VASP differed by 0.01 eV per atom on average in the coupling's effect on the formation energy.", "The hull is built from a list of measured and predicted phases of these elements, in the same method. Most of those were relaxed by a learned potential and then loosely by DFT, which in a few left the potential's cell as it was.", "In our tests the cohesive energies of 22 transition metals missed by 0.4 eV per atom on average, and a compound carries its elements' errors in proportion.", "The states at the Fermi level are averaged over about 0.1 eV.", "The formation energy is relative to hcp Mg, hcp Hf and fcc Pt."], "caution": "Some of these results are doubtful; see the notes after them.", "structure": {"cell": {"a": 3.271, "c": 6.469}, "sites": [["Mg", "1a", 0, 0, 0], ["Hf", "1b", 0, 0, 0.5], ["Pt", "2h", 0.5, 0.5, 0.256]], "relaxed_in": "r²SCAN", "before_relaxation": {"source": "a guess, made by putting other elements into a known structure and scaling its cell", "space_group": "P4/mmm", "cell": {"a": 3.04, "c": 7.686}, "sites": [["Mg", "1a", 0, 0, 0], ["Hf", "1b", 0, 0, 0.5], ["Pt", "2h", 0.5, 0.5, 0.2551]]}}, "values": {"formation_energy_eV_per_atom": -1.024, "energy_above_hull_meV_per_atom": 43, "cohesive_energy_eV_per_atom": 5.88, "band_gap_eV": 0.0, "states_at_fermi_level_per_eV_per_atom": 0.45, "unenhanced_sommerfeld_coefficient_mJ_per_K2_per_mol_of_atoms": 1.05, "density_g_per_cm3": 14.22, "volume_Å3_per_atom": 17.31, "magnetic_order": "none", "formation_energy_with_spin_orbit_eV_per_atom": -0.998, "band_gap_with_spin_orbit_eV": 0.0, "states_at_fermi_level_with_spin_orbit_per_eV_per_atom": 0.45, "dimensions_of_bonding": 3, "is_polar": false, "nearest_neighbours_Å": {"Hf–Pt": 2.8, "Mg–Pt": 2.84}, "neighbours": {"Mg": "8 Pt at 2.84 Å, 2 Hf at 3.23 Å and 4 Mg at 3.27 Å", "Hf": "8 Pt at 2.80 Å, 2 Mg at 3.23 Å and 4 Hf at 3.27 Å", "Pt": "4 Hf at 2.80 Å, 4 Mg at 2.84 Å and 6 Pt (1 at 3.16, 4 at 3.27 and 1 at 3.31 Å)"}, "lowest_mixture_of_other_formulas": [{"formula": "HfPt", "space_group": "Cmcm", "share_of_atoms": 0.5, "formation_energy_eV_per_atom": -1.221, "structure_is_from": "the Materials Project"}, {"formula": "MgPt", "space_group": "P4/mmm", "share_of_atoms": 0.5, "formation_energy_eV_per_atom": -0.912, "structure_is_by_analogy": true}], "energy_above_that_mixture_meV_per_atom": 43}, "notes_on_the_results": {"notes": ["DFT reaches this structure both by itself and after a learned potential has taken the relaxation's first steps. No distortion of lower symmetry was looked for, except any that an order of spins or orbitals brings, so the crystal may be unstable against one.", "The crystal's relaxation moved far from the starting structure.", "Another structure of this formula, one from the Materials Project in space group Fm-3m, lies 33 meV per atom below the crystal. That structure has a formation energy of −1.057 eV per atom and 17.1 Å³ per atom, and is listed with 4 atoms in its primitive cell. On its own mesh of k-points, that structure's gap is zero in r²SCAN.", "No lower state came from starting with parallel spins."]}, "run_times": {"relaxation_and_ground_state": ["The learned potential PET-MAD, first guess at the structure, which DFT may not use (4 atoms): 13 s on 4 vCPUs (AMD EPYC).", "Our DFT code, r²SCAN single point, 5 runs (4 atoms): from 9 s (486 k-points, light settings) to 13 s (486 k-points, spin-polarised, light settings) on 4 vCPUs (Intel Xeon), summing to 56 s.", "Our DFT code, r²SCAN relaxation, 3 runs (4 atoms): from 12 s (192 k-points, 6 steps) to 19 s (196 k-points, 11 steps) on 4 vCPUs (Intel Xeon), summing to 47 s.", "Our DFT code, r²SCAN relaxation (4 atoms, 3,072 k-points, 6 steps): 16 s on 16 vCPUs (Intel Xeon).", "Our DFT code, r²SCAN single point with band energies (4 atoms, 600 k-points, bands at 269 k-points): 16 s on 4 vCPUs (Intel Xeon).", "Our DFT code, r²SCAN single point with density of states (4 atoms, 2,000 k-points): 25 s on 4 vCPUs (Intel Xeon).", "Our DFT code, r²SCAN+SOC single point with density of states (4 atoms, 2,000 k-points): 26 s on 16 vCPUs (Intel Xeon).", "Together these used 22 vCPU-minutes."]}}